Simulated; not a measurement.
{"film": "amorphous In–Ga–Zn oxide (In:Ga:Zn = 3:1:2)", "defect": "one H in an oxygen vacancy", "method": "Plane-wave PAW DFT in VASP 6.6.1, with the potentials In_d, Ga_d_GW, Zn, O and H, at 450 eV, in a periodic amorphous cell of about 72 metal atoms, made self-consistent at the one k-point (¼, ¼, ¼). Each run begins with a rough one in PBEsol, which in a charged cell gives a BRMIX warning, as it starts from neutral atoms. Every run is a single point at a structure that r²SCAN relaxed in our DFT code, in a cell that a learned potential had quenched. A defect's structure is a minimum from a search about one site. It needn't be the lowest there, nor its charge the stable one. The cell has one defect for about 100 O, and a uniform background cancels any charge. Its O are matched to the perfect film's by the least movement, which also names any vacant site, and a distance from the defect is from the nearest of that site and its H. r²SCAN and LAK are meta-GGAs, and HSE06 is a screened hybrid. A shift is a core electron's binding energy, as XPS sees it, less its element's mean in the perfect cell. An initial-state shift has no hole, and is that of the depth of r²SCAN's 1s level, for the metals too. A shift with the hole comes from the cost in total energy of taking an electron from one atom's O 1s, In 3d, Ga 2p or Zn 2p shell and out of the cell, while the valence electrons relax, without spin, and the atoms and the other core electrons are held. That cost less the 1s level's depth is set against its mean over eight O, or two atoms of that metal, drawn at random from the perfect cell, and the difference is added to the initial-state shift. A defect's cell is aligned with the perfect one on the levels of the half of the atoms that lie furthest from the defect. The atoms described are any hydroxyl's O, the nearest metal to any H on metal and, where electrons are trapped, the nearby metal or pair of metals whose spheres gain most s electrons in r²SCAN. Beside an H, those must also match the metals that hold the electrons in our DFT code. If that leaves no O or no metal, the most changed one is added, which is that within 4 Å whose 1s level the defect moves most, up or down. In, Ga and Zn count as bonded to O within 2.65, 2.35 and 2.5 Å, and to H within 2.45, 2.2 and 2.25, and H to O within 1.3.", "film's_making": "The film is modelled by 7 cubic, periodic and stoichiometric cells of 168 atoms, with no surface and no hydrogen of their own. A learned potential cooled each from a melt, at 10 K/ps from 1,900 to 700 K, at no pressure. 1 more of this film's cells was dropped for beginning to crystallise. r²SCAN relaxed the cells to zero pressure, though a cube keeps a shear stress of about 1 GPa, and aged them: it put a vacancy (neutral, and +2) or a proton at each O, or a hydride beside each metal atom, relaxed, undid that and relaxed again, and kept any form that was over 0.04 eV lower with no O–O or metal–metal bond. A wider search can still find lower ones. A sputtered or ALD film isn't made so, and its structure may differ.", "known_errors": "An initial-state shift can have the wrong sign beside a defect: in our first 450 or so defects, r²SCAN's hole added 0.4 to 1.0 eV at a hydroxyl, and took 0.3 to 1.0 eV from a metal with trapped electrons, 0.2 ± 0.1 from a hydride's metal and 0.1 ± 0.2 from an O beside a vacancy. Beside a charged defect that was alone, with no free carriers, the shifts would be roughly 0.2 eV higher for each positive charge and lower for each negative one, which can be 100% of them, and that isn't added. The few drawn atoms leave the zero of the shifts with a hole unsure by about 0.04 eV, or 8% of a shift of 0.5 eV. In five defects' cells, a cutoff of 600 eV or four k-points moved r²SCAN's shifts by at most 0.01 eV, or 2% of their mean size. Between gases, such shifts were within about 5% of those of PySCF with all electrons, though each metal had only two or three gases. No larger cell was tried, and no second code has repeated a film.", "lab_check": "Against hydroxyls' measured O 1s shifts in eight crystalline hydroxides and oxyhydroxides, r²SCAN's were 14% (0.16 eV) off on average, mostly too small, which passes our bar of 25%. LAK's and HSE06's were 12% off. In amorphous InGaZnO₄, ZnGa₂O₄ and ZnAl₂O₄, seven separations of O 1s from a metal's line, less the same in that metal's own oxide, were 92% (0.23 eV) off in r²SCAN, which misses that bar, though the sources themselves scatter by 0.1 to 0.3 eV. The shifts of metal–metal bonds in GaSe and InSe had the right sign and were 33% too small, but are too few for a test. No shift at a vacancy or a hydride was checked.", "series": "XPS shifts: single H atoms in oxygen vacancies in amorphous In–Ga–Zn oxide (In:Ga:Zn = 3:1:2)", "cell": {"name": "cell 1, site 154", "atoms_with_no_defect": "In36 Ga12 Zn24 O96", "side_Å": 12.97, "film's_density_g/cm³": 6.19}, "charge": "+1", "hydrogen_is": "H on metal", "metals_about_the_vacant_site_in_the_perfect_film": "InGaZn2", "atoms_within_4_Å_of_the_defect_or_described_below,_by_their_numbers_in_this_cell,_xyz_in_Å": "the vacant site: 0.51 -0.08 -0.01; H 167: 0.00 0.00 0.00; Zn 68: -0.91 1.27 -0.54; Zn 52: -1.00 -1.17 0.77; In 17: 1.69 -0.80 -2.11; O 83: -2.09 -1.65 -0.93; O 96: 3.25 -0.39 -0.66; O 74: 0.09 1.68 2.31; O 89: 1.77 1.39 -2.12; Ga 41: 1.86 1.36 2.11; O 105: -1.40 1.24 -2.37; O 76: -0.22 -2.86 1.10; O 160: -2.13 -0.34 2.19; O 161: 2.54 2.18 0.62; O 110: 1.41 -2.78 -1.34; O 128: -0.36 3.16 -0.23; Ga 47: 3.18 1.47 -0.91; O 144: 2.48 -0.27 2.63; O 109: -2.87 1.80 -0.09; O 112: -0.13 -1.48 -3.13; Zn 54: 1.56 -3.42 0.50; In 10: -0.75 -3.11 -1.78; In 5: 3.80 -1.24 1.24; In 4: -2.04 -0.51 -3.15; Zn 59: -3.66 0.75 1.26; In 32: -1.27 0.85 3.68; Zn 49: 0.05 3.60 1.75", "about_this_form": ["The perfect film here is a lower form of the cell, to which the search for this defect led, though the drawn atoms are the first form's."], "atoms": [{"line": "O 1s of atom 96", "is": "the most changed O within 4 Å", "neighbours_(and_how_many_O_each_metal_has)": "Ga at 1.87 Å (4 O), In at 2.15 Å (5 O), In at 2.17 Å (5 O)", "from_the_defect_Å": 2.83, "in_the_perfect_film": "Ga at 1.84 Å (4 O), Zn at 1.96 Å (4 O), In at 2.16 Å (6 O)", "moved_from_there_Å": 0.52, "initial-state_shift_in_r²SCAN_eV": 0.27, "of_which_the_change_from_the_perfect_film_eV": 0.43, "shift_with_the_hole_eV": {"r²SCAN": 0.31, "LAK": 0.35, "HSE06": 0.32}}, {"line": "Zn 2p of atom 68", "is": "the nearest metal to an H on metal", "neighbours": "O at 1.90, 1.99 and 2.09 Å; H at 1.65 Å; nearest metal Zn at 2.77 Å", "from_the_defect_Å": 1.65, "in_the_perfect_film": "O at 1.88, 1.98, 1.99 and 2.11 Å; nearest metal Zn at 2.96 Å", "moved_from_there_Å": 0.22, "initial-state_shift_in_r²SCAN_eV": 0.53, "of_which_the_change_from_the_perfect_film_eV": 0.49, "shift_with_the_hole_eV": {"r²SCAN": 0.22, "LAK": 0.18, "HSE06": 0.21}}], "other_atoms_within_4_Å": {"columns": "the atom (and its neighbours), its distance from the defect in Å, its initial-state shift in r²SCAN, and the change in that from the perfect film, in eV", "rows": ["Zn 52 (3 O and 1 H, was 4 O) 1.72 0.72 0.56", "In 17 (5 O, was 6 O) 2.51 0.39 0.18", "O 83 (In2GaZn) 2.82 0.18 -0.03", "O 74 (InGaZn) 2.86 0.18 0.03", "O 89 (InGa2) 2.86 0.29 0.19", "Ga 41 (4 O) 2.90 0.13 -0.08", "O 105 (In2Zn) 3.02 -0.78 -0.06", "O 76 (InZn2) 3.07 -0.65 0.12", "O 160 (In2Zn2) 3.08 0.56 -0.11", "O 161 (InGa2) 3.11 0.14 -0.12", "O 110 (In2Zn2) 3.14 0.15 0.07", "O 128 (InGaZn2) 3.19 0.41 -0.05", "Ga 47 (4 O) 3.21 0.00 0.07", "O 144 (In3Ga) 3.30 0.27 -0.05", "O 109 (InZn3) 3.39 0.04 0.02", "O 112 (In3Zn) 3.46 0.31 0.09", "Zn 54 (4 O) 3.54 -0.42 -0.15", "In 10 (6 O) 3.66 0.05 0.04", "In 5 (5 O) 3.70 0.09 -0.20", "In 4 (6 O) 3.79 -0.18 -0.03", "Zn 59 (4 O) 3.95 0.18 0.03", "In 32 (5 O) 3.99 0.35 -0.09", "Zn 49 (4 O) 4.00 -0.13 0.07"]}, "initial-state_shifts_in_r²SCAN_of_the_cell's_95_O": {"mean_change_from_the_perfect_film_of_the_13_within_4_Å_eV": 0.04, "greatest_eV": {"here": 0.66, "at_the_same_sites_in_the_perfect_film": 0.67}, "number_over_+0.8_eV": {"here": 0, "at_the_same_sites_in_the_perfect_film": 0}}, "rough_addition_to_the_shifts_beside_the_defect_if_it_were_alone,_with_no_background_or_free_carriers,_as_a_point_charge_in_the_film's_calculated_static_permittivity_eV": 0.19, "mean_seconds_for_one_hole_on_16_vCPUs,_with_the_last_two_starting_from_r²SCAN's_orbitals": {"the start in PBEsol": 291, "r²SCAN": 448, "LAK": 684, "HSE06": 3340}, "run_times": ["r²SCAN ground state, with core levels and field gradients, in VASP, 2 runs (168 atoms): 520 to 1,114 s each on 16 vCPUs (AMD EPYC).", "single points with a core hole in r²SCAN, then LAK, then HSE06, in VASP, 2 runs (168 atoms): 4,096 to 5,434 s each on 16 vCPUs (AMD EPYC).", "LAK ground state, with core levels and field gradients, in VASP (168 atoms): 481 s on 16 vCPUs (AMD EPYC).", "HSE06 ground state, with core levels and field gradients, in VASP (168 atoms): 3,581 s on 16 vCPUs (AMD EPYC)."]}